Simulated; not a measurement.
{"series": "Al(acac)* → Al* + acac* (acac is acetylacetonate, C5H7O2) on θ-CuAl₂(001)", "what_changes": "the layer that covers the face", "about": "These values are gathered from the members' own records, and the series may have further members that aren't given here. A pair of members is compared in the methods that have both. The methods disagree on it if two put it in opposite orders, each by more than any stated margin, and it's otherwise too close to tell if one is within that margin. Signs are counted likewise. A percentage is null where the mean size is within the margin. Agreement between methods doesn't show that they're right.", "quantities": [{"quantity": "the top above the reactants, in eV", "methods_and_checks": ["Plane-wave PAW DFT. rev-vdW-DF2 made the structures and vibrations, from starts that learned potentials proposed, and r²SCAN+rVV10, optB88-vdW and RPBE are single points on those structures. optB88-vdW is close kin to rev-vdW-DF2, so their agreement shows little. RPBE has no dispersion, so it binds large fragments too weakly, to the slab and to each other. A star marks what is adsorbed. Energies are electronic, with no zero-point energy unless they say so. PET-MAD ran with D3 dispersion. A covered cell keeps its whole layer, and no barrier to getting through that is counted. Against 15 barriers of small molecules on Ru, Rh, Ir and NiAl, derived from measurements (three are those of functionals that match molecular beams, one of them RPBE), the mean absolute error was 0.41 eV (46% of the mean size) in rev-vdW-DF2, 0.50 (55%) in r²SCAN+rVV10, 0.35 (39%) in optB88-vdW and 0.16 (18%) in RPBE. On average rev-vdW-DF2 put the 7 from the gas 0.56 eV (77%) too low, the 5 splittings on the surface 0.29 eV (31%) too low and the 3 recombinations 0.28 eV (22%) too high. In rev-vdW-DF2, 29 differences between them of over 0.2 eV (0.87 on average) were 58% off, and 86% had the right sign. So rev-vdW-DF2 missed our pass mark (0.2 eV and 25%, with differences under 50% off and 85% right in sign). RPBE met it. Trends between faces are barely tested. No measured case had a halogen, a precursor or a large ligand, or was on Mo or a silicide. That check is of clean faces. Among spectators only two values were checked, water's binding among O on Ru and CO's barrier to burning among O on Rh (with 0.44 of a layer, against the measured 0.5), and the mean absolute error was 0.18 eV (20% of the mean size) in rev-vdW-DF2, 0.33 (37%) in r²SCAN+rVV10, 0.18 (21%) in optB88-vdW and 0.27 (30%) in RPBE. These are too few for a pass."], "members": [{"member": "none", "rev-vdW-DF2": 0.63, "r²SCAN+rVV10": 0.76, "optB88-vdW": 0.67, "RPBE": 0.63}, {"member": "O*, 16 in the cell, or 10.9 a nm²", "note": "Its own record lists doubts. ", "r²SCAN+rVV10": 1.93, "optB88-vdW": 2.13, "RPBE": 2.67}]}]}